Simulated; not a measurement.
{"formula": "SrGaOsO6", "space_group": "P312", "property": "magnetic ground state among collinear orders", "method": {"name": "r²SCAN", "program": "dft", "known_error": "On insulators without a U in our tests, it told rightly whether a magnet has a net moment or is an antiferromagnet in 124 of 135, missed measured ordered moments by 0.4 μB on average, and gave an order to 9 of 22 that really have none. Its competing phases and elements may have used any of our builds. Put on one zero, their energies agreed within 0.13 meV per atom in nine of ten, but about one magnetic run in fifty ended in another state."}, "notes": ["The moments are spins alone, and a site's is that within a sphere whose radius is about 0.4 of its atom's shortest bond. That holds only a third to three quarters of a 4d or 5d ion's spin.", "The values with spin–orbit coupling rest on a further run, with no atom moved and the spins started along c. All the others leave it out.", "The ground state's two gaps alone don't show whether spin–orbit coupling has inverted the bands.", "The magnetic orders were compared without spin–orbit coupling, which is strong on Os, and can change which is lowest."], "caution": "Some of these results are doubtful; see the notes after them.", "values": {"magnetic_order": "antiferromagnetic", "kind_of_order_is_decided_in_this_method": true, "net_moment_μB_per_formula_unit": 0.0, "site_moments_μB": {"Os": [0.37, -0.37], "O": [0.03, -0.03]}, "with_spin_orbit": {"sizes_of_spin_moments_μB": {"Os": 0.34}}, "without_it_on_the_same_k_points": {"sizes_of_spin_moments_μB": {"Os": 0.37}}, "list_of_orders": [{"order": "the ground state's order (spins opposed in 2/3 of the Os–Os pairs at 5.16 Å and all at 5.30 Å)", "energy_meV_per_magnetic_atom": -9.7}, {"order": "spins opposed in 2/3 of the Os–Os pairs at 5.16 Å and half at 5.30 Å", "energy_meV_per_magnetic_atom": -7.0}, {"order": "spins opposed in none of the Os–Os pairs at 5.16 Å and all at 5.30 Å", "energy_meV_per_magnetic_atom": -6.3}, {"order": "spins opposed in 2/3 of the Os–Os pairs at 5.16 Å and none at 5.30 Å", "energy_meV_per_magnetic_atom": -2.9}, {"order": "parallel spins", "energy_meV_per_magnetic_atom": 0}]}, "structure": {"cell": {"a": 5.162, "c": 5.289}, "sites": [["Sr", "1a", 0, 0, 0], ["Ga", "1d", "1/3", "2/3", 0.5], ["Os", "1f", "2/3", "1/3", 0.5], ["O", "6l", 0.3956, 0.0123, 0.7029]], "relaxed_in": "r²SCAN", "starting_structure": "a calculated one from the Alexandria database"}, "ground_state": {"method": "r²SCAN", "program": "dft", "energy_above_hull_meV_per_atom": 36}, "notes_on_the_results": {"notes": ["By their coarse meshes of k-points, the list's energies can be several meV off.", "Spins are opposed in 2/3 of the Os–Os pairs at 5.16 Å and in all at 5.29 Å. The spins form alternating (101) layers, 3.4 Å apart.", "This is the lowest state found from six collinear starts. The list's distances and energies, per Os, are from rougher runs with fewer k-points, on the structure relaxed from parallel spins. With the two compared states relaxed and with the full k-points, this state lies 11.0 meV per Os below parallel spins. The list leaves out the state without moments, which lies at +102.", "Without a U, the gap in r²SCAN of a compound with moments on an open d shell can be several times too narrow."]}}